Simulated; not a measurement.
{"formula": "K2Cu2GeS4", "space_group": "P2/c", "property": "large polarons", "method": {"name": "r²SCAN, by Fröhlich's model and Feynman's solution of it, from the band masses, the Born charges and the vibrations at Γ", "program": "dft", "known_error": "In our tests on six simple semiconductors and halides, the electrons' coupling lay within 20% of the value that follows from measurements in five (listed by Devreese, arXiv:cond-mat/0004497) and was half of it in CuCl (whose measured phonon we took from memory), and holes, edges of d or f bands and compounds of Pb, Bi or Po weren't tested."}, "notes": ["Masses are in electron masses, at the polar phonons' energy from each band edge, and α is the Fröhlich coupling. The model leaves out short-range forces, which can trap a carrier whatever its α.", "Here k is in the reciprocal vectors of the cell that is given.", "The remaining notes are on the crystal's structure and ground state.", "r²SCAN puts Cu's and Ag's filled d levels too high, so such a compound's gap is typically 0.6 to 1.1 eV too narrow, and can close."], "values": {"electron_frohlich_coupling": 1.65, "electron_polaron_binding_meV": 39, "electron_polaron_mass_m_e": 0.6, "hole_frohlich_coupling": 4.19, "hole_polaron_binding_meV": 101, "hole_polaron_mass_m_e": null, "mean_longitudinal_polar_phonon_meV": 23}, "structure": {"cell": {"a": 7.082, "b": 5.337, "c": 11.118, "beta": 112.91}, "sites": [["K", "2a", 0, 0, 0], ["K", "2e", 0, 0.4742, 0.25], ["Cu", "4g", 0.5009, 0.2474, 0.028], ["Ge", "2f", 0.5, 0.7472, 0.25], ["S", "4g", 0.2955, 0.0313, 0.821], ["S", "4g", 0.2967, 0.4749, 0.5775]], "relaxed_in": "r²SCAN", "starting_structure": "a calculated one from the Open Quantum Materials Database"}, "ground_state": {"method": "r²SCAN", "program": "dft", "energy_above_hull_meV_per_atom": 8, "magnetic_order": "none"}, "notes_on_the_results": {"notes": ["ε∞ is 5.20 and ε₀ is 10.9, and 1/ε∞ − 1/ε₀, as a mean over directions, is 0.101. The longitudinal polar modes that screen most lie between 10 and 48 meV. One mean stands for them only roughly.", "Electrons, at Γ: the conductivity mass is 0.43, and α uses ⟨√m⟩² = 0.43. Summed over the polar modes, α is 1.65, and with a mean phonon of 23 meV the length √(ħ/2mω) is 19.6 Å. The polaron is bound by 38.9 meV, and its mass is 0.60.", "Holes, at a point near k = (0.31, 0.29, −0.42): the conductivity mass is 2.0, and α uses ⟨√m⟩² = 2.5. Summed over the polar modes, α is 4.19, and with a mean phonon of 23 meV the length √(ħ/2mω) is 8.2 Å. The polaron is bound by 101 meV, and its mass is 8.3. With the band's anisotropy, the coupling adds to the polaron's mass, to first order, as α = 5.77 would in a round band. By direction and band, the masses run from about 0.81 to 34 or more, so one mass stands for them only roughly. The polaron's mass counts as no value, since at so strong a coupling it rises steeply with any error in α, and the carrier may trap itself. Another valley at Γ, 0.06 eV further from the gap, is left out.", "Each band within 0.12 eV of an edge is calculated out to 0.4 Å⁻¹ from it, and interpolated smoothly between the calculated directions. The conductivity mass is from the carriers' mean squared speed in those bands, by Boltzmann's weights. Their kT is set to two fifths of the phonons' energy, so that a parabolic band's current would be carried at that energy.", "For the coupling and the range of masses, a band is taken as a parabola in each direction, which understates α and the polaron's mass where it flattens further out. Where it doesn't reach the phonons' energy, the parabola is fitted where it comes nearest to that, and is rough. In the coupling, a split-off band counts by its Boltzmann factor at 300 K, or is left out if it's over 0.04 eV away and flat in some direction. A polaron's mass is the conductivity mass times the factor that Feynman's whole solution gives for the ellipsoid that best fits its band."]}, "run_times": {"this_property": ["r²SCAN DFPT Γ-point phonons, permittivity and Born charges with their ground state (18 atoms, 36 k-points, further k-points of its own for the field's response): 84 s on 16 vCPUs (AMD EPYC).", "r²SCAN single point with band energies, 2 runs (18 atoms, 32 k-points): 20 s (bands at 105 k-points) and 34 s (bands at 393 k-points) on 16 vCPUs (AMD EPYC).", "r²SCAN single point with band energies, 3 runs (18 atoms, 32 k-points): from 15 s (bands at 1 k-point) to 18 s (bands at 5 k-points) on 4 vCPUs (AMD EPYC), summing to 49 s.", "Together these used 40 vCPU-minutes."]}}